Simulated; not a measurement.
{"formula": "Ti3TeO8", "space_group": "P1", "property": "relaxed structure and formation energy", "method": {"name": "r²SCAN", "program": "dft", "known_error": "On oxides and halides in our tests, it missed measured formation enthalpies by 0.07 eV per atom and volumes by 1% on average. Its competing phases and elements may have used any of our builds. Put on one zero, their energies agreed within 0.13 meV per atom in nine of ten, but about one magnetic run in fifty ended in another state."}, "notes": ["The values with spin–orbit coupling rest on a further run, with no atom moved. All the others leave it out.", "The hull is built from a list of measured and predicted phases of these elements, in the same method. Most of those were relaxed by a learned potential and then loosely by DFT, which in a few left the potential's cell as it was.", "In our tests the cohesive energies of 22 transition metals missed by 0.4 eV per atom on average, and a compound carries its elements' errors in proportion.", "A label such as Ti1 counts that element's sites, in the structure's order.", "Our list of phases has no other structure of this formula, so none was compared.", "In a wide-gap oxide of Ti, V, Nb, Ta, Mo or W, the gap in r²SCAN is typically 0 to 15% below the measured edge of absorption, by our tests."], "values": {"formation_energy_eV_per_atom": -2.629, "energy_above_hull_meV_per_atom": 137, "cohesive_energy_eV_per_atom": 5.88, "band_gap_eV": 3.69, "gap_is_direct": false, "least_direct_gap_eV": 3.81, "density_g_per_cm3": 3.04, "volume_Å3_per_atom": 18.16, "magnetic_order": "none", "formation_energy_with_spin_orbit_eV_per_atom": -2.624, "band_gap_with_spin_orbit_eV": 3.68, "least_direct_gap_with_spin_orbit_eV": 3.77, "dimensions_of_bonding": 3, "is_polar": true, "nearest_neighbours_Å": {"Ti–O": 1.77, "Te–O": 1.88}, "neighbours": {"Ti1, Ti2 and Ti3": "4 O at 1.77 to 1.86 Å [TiO₄ tetrahedron, angles 101 to 116°]", "Te": "4 O (2 at 1.88 and 2 at 2.08 Å)", "O1, O2, O3 and O7": "2 Ti at 1.80 to 1.83 Å (131 to 142° apart)", "O4, O5, O6 and O8": "1 Ti at 1.77 to 1.86 Å and 1 Te at 1.88 to 2.08 Å (Ti–O–Te 120 to 156°)"}, "shortest_distances_of_other_pairs_Å": {"Ti–Ti": 3.3}, "lowest_mixture_of_other_formulas": [{"formula": "TiO2", "space_group": "I4_1/amd", "share_of_atoms": 0.667, "formation_energy_eV_per_atom": -3.326, "structure_is_from": "the Materials Project"}, {"formula": "TiTe3O8", "space_group": "Ia-3", "share_of_atoms": 0.333, "formation_energy_eV_per_atom": -1.645, "structure_is_from": "the Materials Project"}], "energy_above_that_mixture_meV_per_atom": 137}, "structure": {"cell": {"a": 5.385, "b": 5.452, "c": 7.682, "alpha": 84.19, "beta": 85.38, "gamma": 76.59}, "sites": [["Ti", "1a", 0, 0, 0], ["Ti", "1a", 0.1795, 0.4974, 0.7524], ["Ti", "1a", 0.4777, 1.0038, 0.2561], ["Te", "1a", 0.7536, 0.4003, 0.4919], ["O", "1a", 0.0982, 0.1935, 0.8117], ["O", "1a", 0.0973, 0.678, 0.9435], ["O", "1a", 0.1498, 0.0395, 0.1947], ["O", "1a", 0.5214, 0.4858, 0.6837], ["O", "1a", 0.4903, 0.2165, 0.4125], ["O", "1a", 0.6211, 0.6725, 0.3305], ["O", "1a", 0.6591, 0.0794, 0.0567], ["O", "1a", 0.971, 0.624, 0.5826]], "relaxed_in": "r²SCAN", "before_relaxation": {"source": "a calculated one from the Alexandria database", "space_group": "P1", "cell": {"a": 5.556, "b": 5.646, "c": 8.001, "alpha": 84.48, "beta": 85.64, "gamma": 78.32}, "sites": [["Ti", "1a", 0, 0, 0], ["Ti", "1a", 0.1456, 0.5069, 0.7495], ["Ti", "1a", 0.4792, 0.9886, 0.2548], ["Te", "1a", 0.7145, 0.4047, 0.4937], ["O", "1a", 0.069, 0.2147, 0.8249], ["O", "1a", 0.0876, 0.7001, 0.925], ["O", "1a", 0.1671, 0.0225, 0.1831], ["O", "1a", 0.4773, 0.4831, 0.6733], ["O", "1a", 0.4821, 0.2033, 0.404], ["O", "1a", 0.5957, 0.6678, 0.3361], ["O", "1a", 0.6745, 0.056, 0.07], ["O", "1a", 0.9356, 0.6161, 0.5884]]}}, "notes_on_the_results": {"notes": ["DFT reaches this structure both by itself and after a learned potential has taken the relaxation's first steps. No distortion of lower symmetry was looked for, except any that an order of spins or orbitals brings, so the crystal may be unstable against one.", "Through its 4 O, Ti1 shares corners with 4 Ti (Ti–O–Ti 131 to 142°). Through their 4 O, Ti2 and Ti3 each share corners with 2 Ti (Ti–O–Ti 131 to 142°) and 2 Te. Through its 4 O, Te shares corners with 4 Ti.", "The formation energy is relative to ω-Ti (lower in r²SCAN than its usual form), trigonal Te and O₂ molecules.", "The TiO₂ in the mixture lies 14 meV per atom below its usual form, which is in space group P4_2/mnm (COD 9001681).", "No moments survive from a start with parallel spins.", "The band gap is indirect, from the zone-boundary point k = (0, 0.5, 0) to a point near k = (0.17, 0.08, 0.5). The least direct gap lies at a point near k = (0.23, 0.35, 0.13). Here k is in the reciprocal axes of the conventional cell."]}, "run_times": {"relaxation_and_ground_state": ["The learned potential PET-MAD, first guess at the structure, which DFT may not use (12 atoms): 11 s on 4 vCPUs (AMD EPYC).", "r²SCAN single point, 3 runs (12 atoms): from 6 s (32 k-points) to 27 s (48 k-points, spin-polarised) on 4 vCPUs (AMD EPYC), summing to 60 s.", "r²SCAN single point (12 atoms, 196 k-points): 12 s on 16 vCPUs (AMD EPYC).", "r²SCAN relaxation, 2 runs (12 atoms, 8 steps): 9 s (32 k-points) and 20 s (48 k-points) on 16 vCPUs.", "r²SCAN single point with band energies (12 atoms, 60 k-points, bands at 134 k-points): 11 s on 16 vCPUs (AMD EPYC).", "r²SCAN single point with band energies (12 atoms, 60 k-points, bands at 37 k-points): 22 s on 4 vCPUs (AMD EPYC).", "r²SCAN+SOC single point with band energies (12 atoms, 32 k-points, bands at 17 k-points): 13 s on 16 vCPUs (AMD EPYC).", "Together these used 24 vCPU-minutes."]}}